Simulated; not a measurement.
{"formula": "GeSb2Te4", "space_group": "R-3m", "property": "shifts of the vibrations at Γ with pressure", "method": {"name": "harmonic modes at Γ, from force constants by displacements in r²SCAN+rVV10, in cells with 1% less and more volume, with the shape and atoms relaxed", "program": "The DFT code, with our own scripts for the modes and their slopes", "known_error": "In our tests on 14 insulators without moments, half of 62 measured slopes, all under 10 cm⁻¹ per GPa, were met within 0.4, and nine in ten within 1.1."}, "notes": ["A Grüneisen parameter is −d ln ν/d ln V, and a slope is that times the frequency over the bulk modulus, both at zero pressure and 0 K.", "Under 50 cm⁻¹ neither a Grüneisen parameter nor a slope counts as a value, since a small error in the forces can change them much.", "In our tests, two codes' Grüneisen parameters differed by up to 0.15 for lines above 170 cm⁻¹, and mostly by up to 0.4 for those from 90 to 150, and none under 90 was compared. For a line near 90 cm⁻¹ that pressure softens fast, they were −5.9 and −4.4.", "Polar modes are taken at their transverse frequencies.", "The values leave out spin–orbit coupling.", "The remaining notes are on the crystal's structure and ground state.", "Without spin–orbit coupling, a narrow gap in r²SCAN+rVV10 of a compound of Sb, Te, Hg or Tl can be too wide as well as too narrow.", "With spin–orbit coupling a gap in r²SCAN+rVV10 is usually too narrow, so it needn't be nearer the real one than the gap without."], "caution": "Some of these results are doubtful; see the notes after them.", "structure": {"cell": {"a": 4.26, "c": 41.376}, "sites": [["Ge", "3a", 0, 0, 0], ["Sb", "6c", 0, 0, 0.4224], ["Te", "6c", 0, 0, 0.1302], ["Te", "6c", 0, 0, 0.2928]], "relaxed_in": "r²SCAN+rVV10", "starting_structure": "a calculated one from the Alexandria database"}, "values": {"highest_mode_slope_cm-1_per_GPa": 2.6, "highest_mode_gruneisen_parameter": 0.49, "least_gruneisen_parameter_of_modes_from_50_cm-1": -0.1, "modes": [{"frequency_cm-1": 36, "symmetry": "Eg", "allowed_in": "Raman", "gruneisen_parameter": null, "slope_cm-1_per_GPa": null, "kinetic_energy_and_motion": "Sb 58%, Te 42%"}, {"frequency_cm-1": 53, "symmetry": "A1g", "allowed_in": "Raman", "gruneisen_parameter": 2.5, "slope_cm-1_per_GPa": 4.2, "kinetic_energy_and_motion": "Te 61%, Sb 39%"}, {"frequency_cm-1": 87, "symmetry": "A2u", "allowed_in": "infrared", "gruneisen_parameter": 0.4, "slope_cm-1_per_GPa": 1.1, "kinetic_energy_and_motion": "Te 80%"}, {"frequency_cm-1": 104, "symmetry": "Eg", "allowed_in": "Raman", "gruneisen_parameter": 1.5, "slope_cm-1_per_GPa": 4.8, "kinetic_energy_and_motion": "Te 83%, Sb 17%; stretches Sb–Te"}, {"frequency_cm-1": 108, "symmetry": "Eg", "allowed_in": "Raman", "gruneisen_parameter": 1.1, "slope_cm-1_per_GPa": 3.6, "kinetic_energy_and_motion": "Te 76%, Sb 24%; stretches Sb–Te"}, {"frequency_cm-1": 117, "symmetry": "Eu", "allowed_in": "infrared", "gruneisen_parameter": 0.9, "slope_cm-1_per_GPa": 3.2, "kinetic_energy_and_motion": "Te 54%, Ge 26%, Sb 20%"}, {"frequency_cm-1": 118, "symmetry": "A1g", "allowed_in": "Raman", "gruneisen_parameter": 0.8, "slope_cm-1_per_GPa": 2.8, "kinetic_energy_and_motion": "Te 100%"}, {"frequency_cm-1": 133, "symmetry": "A2u", "allowed_in": "infrared", "gruneisen_parameter": -0.1, "slope_cm-1_per_GPa": -0.5, "kinetic_energy_and_motion": "Ge 62%, Te 28%"}, {"frequency_cm-1": 170, "symmetry": "A2u", "allowed_in": "infrared", "gruneisen_parameter": 0.5, "slope_cm-1_per_GPa": 2.6, "kinetic_energy_and_motion": "Sb 49%, Te 30%, Ge 21%; stretches Sb–Te"}, {"frequency_cm-1": 173, "symmetry": "A1g", "allowed_in": "Raman", "gruneisen_parameter": 0.49, "slope_cm-1_per_GPa": 2.6, "kinetic_energy_and_motion": "Sb 61%, Te 39%; stretches Sb–Te"}], "other_modes_as_cm-1_and_gruneisen_parameter": [[67, 0.9]], "bulk_modulus_GPa": 32, "percent_change_of_axes_for_1_percent_of_volume": {"a": 0.19, "c": 0.61}}, "ground_state": {"method": "r²SCAN+rVV10", "program": "dft", "energy_above_hull_meV_per_atom": 8, "magnetic_order": "none"}, "notes_on_the_results": {"notes": ["The line at 14 cm⁻¹ would turn imaginary within the range of volume, so its slope holds only close to the relaxed crystal.", "The lowest frequency is too near zero to tell whether the crystal would distort, since for such a vibration a real one under 20 cm⁻¹ can't be told from an imaginary one.", "A separate calculation of its harmonic spectrum, by frozen waves, found no imaginary mode at its own wavevectors."]}, "run_times": {"this_property": ["r²SCAN+rVV10 relaxation in a fixed cell, 7 runs (7 atoms, 196 k-points): from 8 s (1 step) to 28 s (3 steps) on 16 vCPUs, summing to 1.9 min.", "r²SCAN+rVV10 finite-difference Γ-point phonons with their ground state, 4 runs (7 atoms): from 2.5 min to 4.2 min (both of those: 784 k-points) on 16 vCPUs (AMD EPYC), summing to 13 min.", "Together these used 4.0 vCPU-hours."]}}